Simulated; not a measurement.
{"formula": "Ba2RhAuZn6", "space_group": "Fm-3m", "property": "plasma frequency and Fermi velocity", "method": {"name": "r²SCAN", "program": "The DFT code and BoltzTraP2 26.3.1", "known_error": "In our tests on 28 metals, its plasma frequencies missed the measured ones by 13% in the median and were mostly too high, most of all in the magnets Fe and FeSn, at 1.7 and 2.6 times the measured."}, "notes": ["The sums over the Fermi surface are at 300 K, without spin–orbit coupling. The plasma frequency is Drude's, unscreened. All electrons are taken to have one mean free path λ, which isn't calculated. Correlations that make electrons heavier are left out."], "caution": "Some of these results are doubtful; see the notes after them.", "structure": {"cell": {"a": 9.814}, "sites": [["Ba", "8c", 0.25, 0.25, 0.25], ["Rh", "4a", 0, 0, 0], ["Au", "4b", 0.5, 0.5, 0.5], ["Zn", "24e", 0.2446, 0, 0]], "relaxed_in": "r²SCAN", "starting_structure": "a calculated one from the Alexandria database"}, "values": {"plasma_frequency_eV": 2.53, "rms_fermi_velocity_1e5_m_per_s": 3.78, "resistivity_times_mean_free_path_1e-16_ohm_m2": 35.1}, "ground_state": {"method": "r²SCAN", "program": "dft", "energy_above_hull_meV_per_atom": 80, "magnetic_order": "none"}, "notes_on_the_results": {"notes": ["On their own k-mesh, these sums have 0.41 states per eV and atom at the Fermi level.", "A check of the slopes at some points suggests that the interpolation makes the plasma frequency about 4% too low."]}, "run_times": {"this_property": ["r²SCAN single point with band energies, 3 runs (10 atoms, 6×6×6 k-mesh): from 18 s (bands at 20 k-points) to 30 s (bands at 84 k-points) on 4 vCPUs (Intel Xeon), summing to 72 s.", "r²SCAN single point with band energies, 17 runs (10 atoms, 6×6×6 k-mesh): from 16 s (bands at 320 k-points) to 1.8 min (bands at 1,976 k-points) on 16 vCPUs, summing to 15 min.", "BoltzTraP2, band interpolation and Boltzmann transport, 6 runs (10 atoms, 4 bands): from 4 s (20 irreducible k-points) to 31 s (1,330 irreducible k-points) on 4 vCPUs (AMD EPYC), summing to 64 s.", "BoltzTraP2, band interpolation and Boltzmann transport, 2 runs (10 atoms, 4 bands): 2.8 min (3,654 irreducible k-points) and 27 min (9,880 irreducible k-points) on 32 vCPUs (AMD EPYC).", "Together these used 20 vCPU-hours."]}}